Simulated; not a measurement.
{"formula": "ZrMnSb2", "space_group": "C2/m", "property": "plasma frequency and Fermi velocity", "method": {"name": "r²SCAN", "program": "The DFT code and BoltzTraP2 26.3.1", "known_error": "In our tests on 28 metals, its plasma frequencies missed the measured ones by 13% in the median and were mostly too high, most of all in the magnets Fe and FeSn, at 1.7 and 2.6 times the measured."}, "notes": ["BoltzTraP2 interpolated the bands from 1180 irreducible k-points. The sums over the Fermi surface are at 300 K, without spin–orbit coupling. The plasma frequency is Drude's, unscreened. All electrons are taken to have one mean free path λ, which isn't calculated. Correlations that make electrons heavier are left out.", "These are the figures of the magnetic order that is given, and can change much with that order.", "The remaining notes are on the crystal's structure and ground state.", "r²SCAN can give a metal moments that are too large, or that the real one lacks, and can choose the wrong order."], "caution": "The crystal's structure or ground state is in some doubt; see the notes after the results.", "values": {"plasma_frequency_eV": 2.28, "rms_fermi_velocity_1e5_m_per_s": 3.56, "resistivity_times_mean_free_path_1e-16_ohm_m2": 36.0, "lowest_plasma_frequency_eV": 1.49, "highest_plasma_frequency_eV": 3.1, "resistivity_times_mean_free_path_along_best_axis_1e-16_ohm_m2": 20.5, "resistivity_times_mean_free_path_along_worst_axis_1e-16_ohm_m2": 74.8}, "structure": {"cell": {"a": 16.077, "b": 4, "c": 6.761, "beta": 119.21}, "sites": [["Zr", "4i", 0.1215, 0, 0.1476], ["Mn", "4i", 0.3184, 0, 0.1248], ["Sb", "4i", 0.2181, 0, 0.6578], ["Sb", "4i", 0.5021, 0, 0.2325]], "relaxed_in": "r²SCAN", "starting_structure": "a calculated one from the Alexandria database"}, "ground_state": {"method": "r²SCAN", "program": "dft", "energy_above_hull_meV_per_atom": 80, "magnetic_order": "antiferromagnetic"}, "notes_on_the_results": {"notes": ["The plasma frequency is 3.10 eV at 7° from c, 1.96 along b and 1.49 at 7° from the normal to the bc plane, with a root mean square of 2.28. On their own k-mesh, these sums have 0.37 states per eV and atom at the Fermi level.", "The resistivity times λ is 20.5 × 10⁻¹⁶ Ω m² at 8° from c, 47.0 along b and 74.8 at 8° from the normal to the bc plane, with a harmonic mean of 36.0.", "The remaining notes are on the crystal's structure and ground state.", "The crystal's relaxation moved far from the starting structure."]}, "run_times": {"this_property": ["r²SCAN single point with band energies, 9 runs (16 atoms, 288 k-points, spin-polarised): from 79 s (bands at 64 k-points) to 4.2 min (bands at 393 k-points) on 16 vCPUs (Intel Xeon), summing to 22 min.", "BoltzTraP2, band interpolation and Boltzmann transport, 4 runs (16 atoms, 14 bands): from 2 s (64 irreducible k-points) to 7 s (1,180 irreducible k-points) on 4 vCPUs (AMD EPYC), summing to 16 s.", "Together these used 5.9 vCPU-hours."]}}